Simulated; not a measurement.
{"formula": "TiC", "space_group": "Fm-3m", "property": "the elastic constants, and the bulk, shear and Young's moduli", "method": {"name": "small strains, starting from the crystal as relaxed in r²SCAN+D4", "program": "our DFT code", "run_in": "r²SCAN+D4", "as_run": ["Our DFT code strained the relaxed crystal, in r²SCAN+D4."], "in_general": "The cell is strained slightly along each independent direction, its atoms are relaxed, and the elastic constants are read from the stresses, in the ground state's own method and magnetic order. The moduli are Hill's means for a dense polycrystal at 0 K. They say how a perfect crystal gives at first, and nothing of when it yields or breaks. Our DFT code, VASP or ABINIT gives the forces and stresses, and our own scripts fit the constants to them. Outside our DFT code they also relax the atoms, and they correct VASP's stress for its cutoff."}, "notes": ["Our DFT code strained the relaxed crystal, in r²SCAN+D4."], "values": {"bulk_modulus_in_GPa": 267, "shear_modulus_in_GPa": 196, "Young's_modulus_in_GPa": 473}, "structure": {"cell": {"a": 4.318}, "sites": [["Ti", "4a", 0, 0, 0], ["C", "4b", 0.5, 0.5, 0.5]], "relaxed_in": "r²SCAN+D4", "starting_structure": "a measured one from the Crystallography Open Database"}, "notes_on_the_results": {"notes": ["Elastic constants in GPa (atoms relaxed under strains of about 2%): C₁₁ = 541, C₁₂ = 130, C₄₄ = 190.", "A polycrystal, by Hill's mean: bulk modulus 267 GPa, shear modulus 196 GPa, Young's modulus 473 GPa, Poisson's ratio 0.20.", "A scan of these strained cells with the program dftd4 found no sharp step in D4."]}, "run_times": {"this_calculation": ["Our DFT code, r²SCAN+D4 relaxation in a fixed cell for the elastic constants, 2 runs (2 atoms, 27×27×27 k-mesh, 1 step): 5 to 6 s each on 16 vCPUs (AMD EPYC).", "Our DFT code, r²SCAN+D4 relaxation in a fixed cell for the elastic constants (2 atoms, 27×27×27 k-mesh, 1 step): 4 s on 4 vCPUs (Intel Xeon).", "dftd4, D4 dispersion coefficients under strain (2 atoms): 1 s on 4 vCPUs (AMD EPYC).", "Together these used 3.3 vCPU-minutes."]}}